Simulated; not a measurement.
{"formula": "ZrS2", "space_group": "R-3m", "property": "Seebeck coefficient against doping and temperature", "of": {"carriers": "electrons"}, "method": {"name": "Boltzmann equation at a constant relaxation time, on HSE06's bands with spin–orbit coupling, as our own script fitted them to its levels and r²SCAN's", "program": "The DFT code and BoltzTraP2 26.3.1", "known_error": "In our only tests with gaps over 1 eV in r²SCAN, on three oxides and TiCoSb, whose gaps reach 2.2 eV, it fell short of all 14 measured coefficients, typically by a third."}, "notes": ["BoltzTraP2 interpolated the bands from 403 k-points that symmetry leaves distinct, and misses further points near the edges by about 1 meV.", "Each mass is that of one parabolic band with as many electrons and the same conductivity or Seebeck coefficient.", "The values without an axis are for grains of all orientations side by side.", "While one sign of carrier conducts, the coefficient depends on how the relaxation time changes with energy, and not on its length. The second set of values has scattering in proportion to the density of states, which in doped crystals missed measurements by more, nearly always falling short, and sometimes had the wrong sign.", "The highest power factor is sought among the dopings of 10¹⁷ to 10²¹ per cm³ that give the coefficient the carriers' own sign, and leave the Fermi level within 0.5 eV of the gap.", "Doping only moves the Fermi level in the static crystal's bands, which is crude at 10²¹ per cm³. Phonon drag and polarons are left out, and whether the crystal can be so doped or so heated isn't calculated."], "caution": "Some of these results are doubtful; see the notes after them.", "structure": {"cell": {"a": 3.679, "c": 17.975}, "sites": [["Zr", "3a", 0, 0, 0], ["S", "6c", 0, 0, 0.2532]], "relaxed_in": "r²SCAN+rVV10", "starting_structure": "a calculated one from the Alexandria database"}, "values": {"net_doping_per_cm3": [1e+18, 1e+19, 1e+20, 1e+21], "seebeck_coefficient_microvolt_per_K": {"300 K": [-537, -340, -158, -45], "600 K": [-630, -432, -240, -88], "900 K": [-686, -489, -294, -125]}, "seebeck_coefficient_with_scattering_by_density_of_states_microvolt_per_K": {"300 K": [-484, -289, -116, -22], "600 K": [-576, -378, -189, -48], "900 K": [-628, -430, -237, -73]}, "seebeck_coefficient_by_axis_microvolt_per_K": {"a": {"300 K": [-537, -341, -159, -46], "600 K": [-632, -434, -242, -90], "900 K": [-690, -492, -297, -129]}, "c": {"300 K": [-534, -338, -155, -41], "600 K": [-624, -426, -234, -77], "900 K": [-674, -477, -281, -106]}}, "conductivity_over_relaxation_time_1e18_per_ohm_m_s": {"300 K": [0.056, 0.55, 5.4, 48], "600 K": [0.053, 0.52, 5.2, 46], "900 K": [0.05, 0.5, 4.9, 45]}, "conductivity_over_relaxation_time_by_axis_1e18_per_ohm_m_s": {"a": {"300 K": [0.064, 0.64, 6.3, 57], "600 K": [0.061, 0.61, 6.1, 56], "900 K": [0.059, 0.59, 5.8, 54]}, "c": {"300 K": [0.038, 0.38, 3.7, 30], "600 K": [0.035, 0.35, 3.4, 28], "900 K": [0.031, 0.31, 3.1, 26]}}, "undoped_seebeck_coefficient_microvolt_per_K": {"900 K": -247}, "undoped_seebeck_coefficient_with_scattering_by_density_of_states_microvolt_per_K": {"900 K": -420}, "undoped_seebeck_coefficient_by_axis_microvolt_per_K": {"a": {"900 K": -496}, "c": {"900 K": 238}}, "undoped_conductivity_over_relaxation_time_1e18_per_ohm_m_s": {"900 K": 0.00099}, "undoped_conductivity_over_relaxation_time_by_axis_1e18_per_ohm_m_s": {"a": {"900 K": 0.00098}, "c": {"900 K": 0.001}}, "undoped_carriers_of_each_sign_per_cm3": {"900 K": 1.2e+16}, "fermi_level_above_the_conduction_band_bottom_eV": {"300 K": [-0.1, -0.04, 0.04, 0.23], "600 K": [-0.25, -0.13, 0.0, 0.22], "900 K": [-0.43, -0.25, -0.06, 0.2]}, "conductivity_mass_in_electron_masses": {"300 K": [0.51, 0.51, 0.52, 0.59], "600 K": [0.54, 0.54, 0.54, 0.61], "900 K": [0.57, 0.57, 0.57, 0.63]}, "seebeck_mass_in_electron_masses": {"300 K": [1.4, 1.4, 1.4, 1.5], "600 K": [1.4, 1.4, 1.5, 1.5], "900 K": [1.5, 1.5, 1.5, 1.6]}, "highest_power_factor_over_relaxation_time_1e10_W_per_m_K2_s": {"300 K": 14, "600 K": 38, "900 K": 70}, "doping_at_that_power_factor_per_cm3": {"300 K": 1e+20, "600 K": 4e+20, "900 K": 9e+20}, "seebeck_coefficient_at_that_power_factor_microvolt_per_K": {"300 K": -132, "600 K": -132, "900 K": -132}, "gap_of_these_bands_eV": 1.58}, "ground_state": {"method": "r²SCAN+rVV10", "program": "dft", "energy_above_hull_meV_per_atom": 8, "magnetic_order": "none"}, "notes_on_the_results": {"notes": ["The bands are r²SCAN's, corrected by a fit to HSE06's own levels at 64 k-points. Near the edges the fit misses a point that is left out of it by about 2 meV, on average.", "The bands have a gap of 1.58 eV, against a gap of 1.11 eV in r²SCAN with spin–orbit coupling.", "Within 0.3 eV of their bottom, the conduction bands have minima at the zone-boundary point k = (0, 0.5, 1) (3 valleys). Here k is in the reciprocal axes of the conventional cell. Valleys with a barrier of under 15 meV between them count as one.", "The undoped values hang on the gap, and the coefficient above all on the assumption that electrons and holes have the same relaxation time. At 900 K they hold only for a perfect crystal, since a real one's defects can outnumber so few carriers. At 900 K the coefficient can be tens of μV/K off, since the sums count no state over 18 kT from the Fermi level. At 300 and 600 K the gap is too wide for the sums to give them.", "The remaining notes are on the crystal's structure and ground state.", "The crystal lies 8 meV per atom above another structure of this formula, in space group P-3m1.", "At its size, the gap in r²SCAN+rVV10 is typically 20 to 40% too narrow, by our tests, and can be under half the real one."]}, "run_times": {"this_property": ["r²SCAN single point, 2 runs (3 atoms): 6 s (108 k-points) and 6 s (500 k-points) on 4 vCPUs (AMD EPYC).", "r²SCAN single point with band energies, 2 runs (3 atoms, 108 k-points): 4 s (bands at 16 k-points) and 8 s (bands at 99 k-points) on 4 vCPUs (AMD EPYC).", "r²SCAN+SOC single point with band energies, 3 runs (3 atoms, 108 k-points): from 9 s (bands at 19 k-points) to 20 s (bands at 58 k-points) on 4 vCPUs (Intel Xeon), summing to 40 s.", "r²SCAN+SOC single point with band energies, 2 runs (3 atoms, 108 k-points): 6 s (bands at 194 k-points) and 7 s (bands at 183 k-points) on 16 vCPUs (Intel Xeon).", "Gaussian-process model of a hybrid's correction to the bands, 3 runs: 1 s each on 4 vCPUs (AMD EPYC), summing to 3 s.", "HSE06+SOC single point with band energies, 2 runs (3 atoms, 108 k-points, light settings): 31 s (bands at 20 k-points) and 38 s (bands at 28 k-points) on 16 vCPUs (Intel Xeon).", "BoltzTraP2, band interpolation and Boltzmann transport (3 atoms, 5 bands, 403 irreducible k-points): 8 s on 4 vCPUs (AMD EPYC).", "BoltzTraP2, band interpolation and search for valleys (3 atoms, 5 bands, 403 irreducible k-points): 5 s on 4 vCPUs (AMD EPYC).", "Together these used 27 vCPU-minutes."]}}